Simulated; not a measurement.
{"title": "Cl₂ breaking the Ge–Ge dimer bond of (*Ge)₂(*GeI)GeI, on Ge(100)-(2×1), with one I on each dimer atom", "sort": "cleavage of a dimer bond", "process": "chemical etching, by neutral molecules or atoms in a vacuum, with no ions, light or solvent", "equation": "(*Ge)₂(*GeI)GeI + Cl₂(g) → (*Ge)₂GeICl + *GeICl", "notation": "A star marks an atom that is bound to the rest of the solid, a dot a dangling bond, and (g) one molecule or atom in the gas.", "surface": "Ge(100)-(2×1), with one I on each dimer atom. It was made from the H-ended face, with I in place of each H.", "molecules": ["Cl₂, chlorine"], "series": [{"series": "A molecule breaks one of a surface atom's bonds (the proton's relay: none; the surface: Ge(100)-(2×1), with one I on each dimer atom; the site: 1; the bond: to *GeI (a dimer bond); the atom's end groups: I; the atom's bonds to the solid: 3)", "what_changes": "the etchant", "here": "Cl₂"}, {"series": "A molecule breaks one of a surface atom's bonds (the etchant: Cl₂; the proton's relay: none; the atom's end groups: I; the atom's bonds to the solid: 3; the kind of bond: one to the solid)", "what_changes": "the surface and its site", "here": "Ge(100)-(2×1), with one I on each dimer atom; site 1; (*Ge)₂(*GeI)GeI; bond to *GeI (a dimer bond)"}], "method": {"slab": "The slab was cut from the bulk crystal, with 7 atomic layers and an H-capped back. The lowest 2 layers and their H are held. For this record DFT relaxed all but the 32 held atoms of the slab's 80 (Ge₅₆H₁₆I₈), in a periodic cell of 11.31 by 11.31 Å at 90° (1.28 nm²) that is 30 Å high.", "dft": "Plane-wave PAW DFT, with a cutoff of 510 eV (around which the plane waves fade out), a 2×2 mesh of k-points shifted from Γ by 0.5 and 0.5 of a step, Gaussian smearing of 0.01 eV and a dipole correction. Each gas is one molecule in a box, at the same cutoff. Structures were converged on r²SCAN+rVV10's own forces, to 0.03 eV/Å unless a doubt says otherwise, by our optimiser, in which a learned potential only chooses the next point. Each energy is then a single point with a search for lower electronic states, magnetic ones included. The values in HSE06-D3(BJ), rev-vdW-DF2 and RPBE are such single points on r²SCAN+rVV10's structures, and not those methods' own minima or saddles. RPBE has no dispersion term, so can put a state that dispersion binds, as it does a large adsorbed molecule, far too high.", "search": "Paths were searched with the potential PET-MAD (PET-MAD-S 1.6, learned from r²SCAN without spin), with D3(BJ) added. From 1 choice of reacting atoms it relaxed 100 poses with the bonds half made, tried to climb from 9 of them to saddles, and drove the bonds from 26 other starts, and found 1 path. 3 of the lowest paths were then tried in DFT. A path, or another reaction altogether, may exist. Beside those counts, a second search from 25 new starts, with another learned potential, offered DFT two further paths. Paths that begin after some other reaction were refused. That was so for 8 of the first search's tries, so another reaction may come first. Products with no other broken bond were also sought from every side of the bond. In a further try DFT started again from 1 saddle of earlier searches, with the product at any like bond now counting. Of 1 start, none gave the step's new bonds with no other change, and 1 took the etchant to another atom or bond.", "zero_point_terms": "They are harmonic, from the vibrations of 12 atoms at and around the reacting bonds, with all the others held.", "warnings": "The optimiser's points go through the program's interface for dynamics, which can warn of a trajectory's energy whenever the search jumps to an unrelated structure. A real change of electronic state at a given structure shows against its single point, and is then listed as a doubt."}, "known_errors": ["Where 17 saddles from the same search were set against experiments, mostly for small molecules on silicon and metals, r²SCAN+rVV10's energy from the gas was off by 0.38 eV on average (70% of their mean size), and too low in 16. Against seven measured activation energies of eliminations from silanes, halodisilanes and germanes in the gas, r²SCAN+rVV10 with zero-point terms was off by 0.18 eV on average (8%), and missed our mark on the changes between like reactions (0.28 eV off, or about 100% of their mean size). On those molecules ωB97M-V (7%) and CCSD(T) (5%) met our marks. The highest step of one atom's removal didn't predict the measured activation energies of eight whole etches of Si and SiO₂, and missed our mark. Three of those, all by halogens or their atoms, had a stage for which no path to a stable product was found, and the other five were off by 0.8 eV on average (about 80%).", "In a random 44 steps with a whole barrier, a harder search from another seed moved that by a mean 0.04 eV (3%), and lowered no highest saddle by over 0.05 eV, but in two it found only a barrier 0.3 or 0.5 eV (5 or 48%) higher. Of eight with a partial or stray path, it lowered one by 1.05 eV (75% of those barriers' mean). Of 11 with no barrier, it gave a saddle in one. ", "Energies are electronic ones, extrapolated to no smearing, with no zero-point, thermal or entropy terms and no spin–orbit coupling. They hold for this slab and coverage, and the slab's size wasn't varied for this case."], "doubts": ["In this step both of the molecule's halves form new bonds. A step in which one atom is taken and the rest escapes as a radical wasn't searched, and may be easier."], "reacting_bonds": {"mechanism_searched": "The reacting Ge atom gains Cl, and the Ge atom from which it parts gains Cl.", "where_the_product's_search_began": "directly", "bonds_to_form": ["Ge49–Cl81", "Ge52–Cl82"], "bonds_to_break": ["Cl81–Cl82", "Ge49–Ge52"]}, "outcome": "No path for this step was found, so the barrier is unknown. The search ended thus: “The search hadn't ended after 540 DFT calculations.” The product is the lowest that a separate search with the potential found, relaxed by DFT. That was the first search's, and a lower one was then found.", "values": [{"quantity": "barrier", "definition": "No path was found.", "eV": null}, {"quantity": "adsorption energy", "definition": "The energy of the adsorbed complex less that of the reactants apart. It's negative where the gas binds, before it reacts. Only places near the reacting sites were searched.", "eV": {"r²SCAN+rVV10": -0.27, "HSE06-D3(BJ)": -0.26, "rev-vdW-DF2": -0.27, "RPBE": 0.08}, "agreement": "The slab's 3 methods with dispersion agree on the sign, and span 0.01 eV, or 4% of r²SCAN+rVV10's value. RPBE, without dispersion, has the opposite sign to r²SCAN+rVV10.", "zero_point_term_to_add_eV": {"r²SCAN+rVV10": 0.01}}, {"quantity": "reaction energy", "definition": "The energy of the surface after the step less that of the reactants apart. It's negative where the step releases energy.", "eV": {"r²SCAN+rVV10": -0.41, "HSE06-D3(BJ)": -0.39, "rev-vdW-DF2": -0.51, "RPBE": 0.88}, "agreement": "The slab's 3 methods with dispersion agree on the sign, and span 0.12 eV, or 29% of r²SCAN+rVV10's value. RPBE, without dispersion, has the opposite sign to r²SCAN+rVV10.", "zero_point_term_to_add_eV": {"r²SCAN+rVV10": 0.03}}, {"quantity": "reaction energy to the lowest product found", "definition": "The same equation's energy, to the lowest product of a separate search over sites and conformers, which a learned potential proposed and DFT relaxed. No path to that product was calculated. This case's series take this value. Its route or site: directly. In it Ge49 is bonded to Cl81, Ge41, Ge42 and I73; Ge52 is bonded to Cl82, Ge45, I76, Ge44 and Cl81; Cl81 is bonded to Ge49 and Ge52; Cl82 is bonded to Ge52.", "eV": {"r²SCAN+rVV10": -0.77, "HSE06-D3(BJ)": -0.78, "rev-vdW-DF2": -0.81, "RPBE": 0.49}, "agreement": "The slab's 3 methods with dispersion agree on the sign, and span 0.04 eV, or 5% of r²SCAN+rVV10's value. RPBE, without dispersion, has the opposite sign to r²SCAN+rVV10."}], "states": {"about": "All of these are r²SCAN+rVV10's, unless a key names another method. An atom's number is its place in the cell, and a bonded neighbour is any atom within about 1.3 times the sum of the covalent radii, which at a saddle can be a mere contact. Energies count from the surface before the step, with any arriving gas far away. Bader's charges are left out where their basins were doubtful, and on a slab with covalent bonds between like atoms, where their signs can mislead. Löwdin's are on another scale, and are too positive by the electrons that their orbitals miss, as their mean shows. A slab's gap and edges are those of the whole thin slab at its k-points, surface states and underside included, so they aren't the material's own. Those points omit Γ, so they can overstate even the slab's gap, and serve only to compare states. Where a molecule has no bound empty level, its LUMO is a state of its box. The dipole is the whole cell's, and is positive where its positive end is on top.", "in_order": [{"state": "the surface before the step", "is": "a minimum", "lengths_Å": {"Ge49–Ge52": 2.52}, "bonded_neighbours_Å": {"Ge49": "Ge41 2.43, Ge42 2.43, Ge52 2.52, I73 2.52", "Ge52": "Ge45 2.47, Ge44 2.47, Ge49 2.52, I76 2.52"}, "loewdin_charges_e": {"Ge49": 0.13, "Ge52": 0.13, "mean of all atoms": 0.03}, "gap_eV": {"r²SCAN+rVV10": 1.14, "HSE06-D3(BJ)": 1.56}, "band_edges_from_the_vacuum_eV": {"r²SCAN+rVV10": {"highest_filled": -5.56, "lowest_empty": -4.42}, "HSE06-D3(BJ)": {"highest_filled": -5.81, "lowest_empty": -4.24}}, "dipole_e_Å": -0.6}, {"state": "the arriving gas", "is": "a molecule of Cl₂", "lengths_Å": {"Cl81–Cl82": 1.99}, "bonded_neighbours_Å": {"Cl81": "Cl82 1.99", "Cl82": "Cl81 1.99"}, "loewdin_charges_e": {"Cl81": 0.05, "Cl82": 0.05, "mean of all atoms": 0.05}, "homo_lumo_gap_eV": {"r²SCAN+rVV10": 3.47, "HSE06-D3(BJ)": 4.75}}, {"state": "the adsorbed complex", "is": "a minimum off the path, the lowest that was found with the gas whole, which may lie at another site", "energy_eV": -0.27, "lengths_Å": {"Cl81–Cl82": 2.05, "Cl82–I75": 3.05, "Cl82–I73": 3.75}, "bonded_neighbours_Å": {"I73": "Ge49 2.52", "I75": "Ge51 2.55", "Cl81": "Cl82 2.05", "Cl82": "Cl81 2.05"}, "loewdin_charges_e": {"I73": -0.01, "I75": 0.04, "Cl81": -0.04, "Cl82": 0.0, "mean of all atoms": 0.03}, "gap_eV": {"r²SCAN+rVV10": 1.13, "HSE06-D3(BJ)": 1.56}, "dipole_e_Å": -0.82}, {"state": "the surface after the step", "is": "a minimum", "energy_eV": -0.41, "lengths_Å": {"Ge49–Cl81": 2.26, "Ge52–Cl82": 2.34, "Cl81–Cl82": 3.0, "Ge49–Ge52": 3.95}, "bonded_neighbours_Å": {"Ge49": "Cl81 2.26, Ge42 2.42, Ge41 2.50, I73 2.50", "Ge52": "Cl82 2.34, Ge44 2.55, Ge45 2.65, I76 2.64", "Cl81": "Ge49 2.26", "Cl82": "Ge52 2.34"}, "loewdin_charges_e": {"Ge49": 0.36, "Ge52": 0.36, "Cl81": -0.23, "Cl82": -0.25, "mean of all atoms": 0.03}, "gap_eV": {"r²SCAN+rVV10": 0.68, "HSE06-D3(BJ)": 1.07}, "band_edges_from_the_vacuum_eV": {"r²SCAN+rVV10": {"highest_filled": -5.57, "lowest_empty": -4.89}, "HSE06-D3(BJ)": {"highest_filled": -5.8, "lowest_empty": -4.73}}, "dipole_e_Å": -0.63}]}, "structures": {"about": "Positions in Å of the reacting groups and the atoms that hold them, with the vacuum along +z. The minima and saddles are r²SCAN+rVV10's. The slab is periodic in its plane, so two bonded atoms may be printed a cell apart.", "the surface before the step": "Ge41 4.29 4.15 14.01; Ge42 7.16 7.03 14.01; Ge44 7.03 1.51 14.01; Ge45 9.81 4.28 14.01; Ge49 6.13 5.18 15.20; Ge52 7.91 3.40 15.33; I73 5.24 6.07 17.38; I76 8.16 3.15 17.83", "the surface after the step": "Ge41 4.37 4.19 14.08; Ge42 7.13 7.25 13.93; Ge44 7.09 1.28 14.14; Ge45 9.71 4.22 14.26; Ge49 5.83 5.79 15.35; Ge52 8.25 2.72 15.89; I73 4.23 6.80 16.99; I76 8.67 2.80 18.49; Cl81 7.64 5.62 16.69; Cl82 6.03 3.10 16.52"}, "run_times": ["r²SCAN+rVV10 relaxation, with the learned potential PET-MAD choosing the steps, 10 runs (80 to 82 atoms): 86 to 473 s each on 16 vCPUs (AMD EPYC, AMD EPYC 9755, Intel Xeon).", "r²SCAN+rVV10 single point, with a search for lower electronic states, 13 runs (80 to 82 atoms): 116 to 441 s each on 16 vCPUs (AMD EPYC, AMD EPYC 9755, Intel Xeon, Intel Xeon 6975P-C).", "search for the step's paths with the learned potential PET-MAD and D3(BJ), 2 runs (82 atoms): 2,085 to 4,879 s each on 16 vCPUs (AMD EPYC).", "starts for a second search with the learned potential PET-MAD and D3(BJ), 2 runs (82 atoms): 196 to 227 s each on 8 vCPUs (AMD EPYC).", "searches for saddles and their ends with a learned potential, and not DFT, 2 runs (82 atoms): 74 to 195 s each on one shared H100.", "single points on a second search's paths with the learned potential PET-MAD and D3(BJ), 2 runs (82 atoms): 45 s each on 4 vCPUs (AMD EPYC, Intel Xeon).", "r²SCAN+rVV10 relaxation of a molecule in the DFT code, with the learned potential PET-MAD choosing the steps (2 atoms): 10 s on 8 vCPUs (AMD EPYC).", "r²SCAN+rVV10 single point of a molecule in the DFT code, with a search for lower electronic states (2 atoms): 13 s on 8 vCPUs (AMD EPYC).", "r²SCAN+rVV10 search for saddles and their ends in the DFT code, with the learned potential PET-MAD choosing the steps, 2 runs (82 atoms): 3,572 to 23,577 s each on 16 vCPUs (AMD EPYC, Intel Xeon).", "search for the lowest product with the learned potential PET-MAD and D3(BJ) (82 atoms): 136 s on 16 vCPUs (Intel Xeon).", "rev-vdW-DF2 single point of a molecule in the DFT code, with a search for lower electronic states (2 atoms): 9 s on 8 vCPUs (AMD EPYC).", "RPBE single point of a molecule in the DFT code, with a search for lower electronic states (2 atoms): 5 s on 8 vCPUs (AMD EPYC).", "HSE06-D3(BJ) single point of a molecule in the DFT code, with a search for lower electronic states (2 atoms): 9 s on 8 vCPUs (AMD EPYC).", "rev-vdW-DF2 single point, with a search for lower electronic states, 4 runs (80 to 82 atoms): 123 to 332 s each on 16 vCPUs (AMD EPYC, Intel Xeon Platinum 8488C).", "RPBE single point, with a search for lower electronic states, 4 runs (80 to 82 atoms): 109 to 393 s each on 16 vCPUs (AMD EPYC, AMD EPYC 9755, Intel Xeon).", "HSE06-D3(BJ) single point, with a search for lower electronic states, 4 runs (80 to 82 atoms): 24 to 35 s each on one H100.", "r²SCAN+rVV10 force constants by finite differences in the DFT code, 6 runs (80 to 82 atoms): 1,317 to 2,419 s each on 16 vCPUs (AMD EPYC 9755, Intel Xeon 6975P-C, Intel Xeon Platinum 8375C).", "r²SCAN+rVV10 force constants by finite differences in the DFT code (2 atoms): 23 s on 8 vCPUs (AMD EPYC).", "rev-vdW-DF2 single points on 3 structures in the DFT code, with a search for lower electronic states (82 atoms): 416 s on 16 vCPUs (AMD EPYC).", "RPBE single points on 3 structures in the DFT code, with a search for lower electronic states (82 atoms): 361 s on 16 vCPUs (AMD EPYC).", "HSE06-D3(BJ) single points on 3 structures in the DFT code, with a search for lower electronic states (82 atoms): 82 s on one H100.", "search for open lines to the bond with the learned potential PET-MAD and D3(BJ) (82 atoms): 284 s on 16 vCPUs (Intel Xeon).", "r²SCAN+rVV10 search for a direct attack in the DFT code, with the learned potential PET-MAD choosing the steps (82 atoms): 879 s on 16 vCPUs (Intel Xeon 6975P-C).", "search for an intact product with the learned potential PET-MAD and D3(BJ) (82 atoms): 521 s on 16 vCPUs (AMD EPYC)."]}